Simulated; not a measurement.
{"material": "amorphous LaAlO₃", "defect": "Sb in place of Al", "method": "These results are calculated by density functional theory, in the hybrid HSE06 unless a key names another functional. The film is modelled by 6 periodic cells, with no surface, which were chosen from 8 for a low energy and a wide gap. First the learned potential PET-MAD-S 1.6 quenched them from the melt at about 60 K/ps, with springs to keep hot anions from pairing. r²SCAN then aged each by keeping whichever of over 100 local disturbances lowered it, and r²SCAN+rVV10 relaxed it to zero stress. Plain r²SCAN then relaxed its atoms once more. Each site is a random Al atom of a cell. The film only relaxes about the defect, and isn't melted or annealed with it, so an impurity that was there during growth may be bonded otherwise. Our plane-wave PAW DFT code relaxed each charge at fixed volume and spin, first in r²SCAN (500 eV) from distorted starts and from the neighbouring charges' structures, and then in HSE06 (450 eV) from the best of those, at the k-point (¼, ¼, ¼), with Γ too for the band edges. Spin–orbit coupling and zero-point motion are left out. Charged cells have Kumagai and Oba's correction, and vertical levels that of Gake et al., both in our own code, with the film's dielectric constants from perturbation theory in r²SCAN, at Γ in one to three of its cells.", "known_error": "In our tests, mostly on vacancies, H and main-group guests in oxides and nitrides, a site's thermodynamic level in HSE06 moved by 0.05 eV in VASP at the same structures (root mean square), by 0.2 in a cell four times as large, and by 0.2 with 60% more starts, which moved a mean of six sites by 0.1. Most hardly moved, and a few by 1 eV or more. Those starts moved HSE06's vertical levels by 0.4 eV, and formation energies in both HSE06 and r²SCAN by 0.2, apart from two sites in Si₃N₄. Where we compared them, HSE06's gaps of such cells lay from about 1.5 eV under measured ones (SiO₂ and AlN) to about 1 over (Nb₂O₅), so whether a level near an edge is in a real film's gap isn't settled.", "check_against_measurements": "In HSE06, eleven vertical levels in amorphous oxides were 0.9 eV from measured absorption, photoemission and detrapping energies (root mean square), which misses our bar of 0.6, though an absorption also has the attraction that these leave out. The error in a change was 1.2 eV, against 2.1 for predicting none. HSE06's thermodynamic levels in two silicate glasses failed against redox potentials in melts: under 80% of pairs were in order, and changes were worse than predicting none. A melt compensates each charge and these cells don't, and the errors follow the defect's charge, by about 1 eV for each unit.", "definitions": "A level is the Fermi level at which two relaxed charges are equal in energy, whatever barrier lies between them. A vertical level keeps the atoms of its first charge, and has no attraction between electron and hole. Each method's edges are its own highest filled and lowest empty levels of the same cell with nothing added. They can be tail states, and they and the film's own traps can lie on the miscoordinated atoms that a fast quench leaves. U is the level at which a charge gains an electron less that at which it loses one. It is given only at sites where every carrier is on or beside the defect, and the spin on the Sb changes in both steps with no bond between anions made or broken, so its mean needn't be the difference of the mean levels. A carrier counts as spread if under about half of it lies in a sphere of 15 atoms' volume. So small a cell can't hold a shallow, hydrogen-like state. A state with no unpaired electron is spin-restricted. Each method has its own state of each charge, which is the lowest that it found, except that one with a spread carrier has to be 0.7 eV lower to count, and one with a carrier trapped elsewhere 0.5 eV. Charges that weren't tried can be lower, as the film itself can trap further carriers. A bond is any contact within 0.45 Å of the covalent radii's sum that no third atom bridges at over 80°. Formation energies have the Fermi level at the method's own valence edge, and exchange atoms with rhombohedral Sb and fcc Al. They leave out what the glass itself gained, where undoing the defect shows a gain. If the Sb held all the change, its formal valence would be the charge plus 3. An atom's spin or share is that in its Voronoi cell.", "charges_tried": ["+2", "+1", "0", "−1"], "site": "2 of 6", "place_angstrom": [7.65, 8.76, 8.84], "bonds_of_the_Al_that_was_there_in_r2scan": "O at 1.74, O at 1.74, O at 1.75, O at 1.79 Å", "the_host_cells_atoms_by_number_of_bonds_in_r2scan": {"Al": {"4": 21}, "La": {"6": 4, "7": 9, "8": 5, "9": 3}, "O": {"3": 17, "4": 43, "5": 3}}, "structure_before_relaxing_made_from_the_r2scan_host": {"lattice_angstrom": [[11.411, -0.065, 0.473], [-0.072, 11.292, -0.058], [0.481, -0.054, 11.593]], "positions_angstrom": {"Al1": [11.92, 5.52, 1.99], "Al2": [3.62, 9.73, 10.02], "Al3": [2.26, 4.85, 5.57], "Al4": [9.8, 1.09, 1.59], "Al5": [4.79, 3.87, 7.69], "Al6": [2.15, 7.43, 3.64], "Al7": [1.24, 0.4, 2.74], "Al8": [10.94, 6.61, 10.83], "Al9": [7.54, 11.59, 9.66], "Al10": [1.24, 2.41, 1.08], "Al11": [5.51, 10.56, 7.52], "Al12": [8.91, 5.59, 6.35], "Al13": [5.72, 2.47, 2.83], "Al14": [5.04, 7.95, 3.65], "Al15": [11.21, 4.38, 7.81], "Al16": [11.03, 9.11, 3.89], "Al17": [5.98, 10.92, 4.45], "Al18": [9.51, 6.64, 3.52], "Al19": [9.07, 0.08, 4.43], "Al20": [2.03, 7.95, 8.75], "La21": [8.03, 2.12, 7.08], "La22": [11.22, 7.58, 7.05], "La23": [10.89, 3.4, 4.6], "La24": [10.33, 2.48, 10.2], "La25": [11.61, 0.79, 6.89], "La26": [2.59, 9.81, 5.88], "La27": [4.68, 11.22, 0.88], "La28": [6.4, 4.93, 4.74], "La29": [2.49, 4.85, 9.91], "La30": [4.94, 7.1, 7.62], "La31": [2.52, 1.21, 9.29], "La32": [8.25, 9.52, 1.08], "La33": [7.91, 5.55, 9.33], "La34": [8.18, 4.66, 1.39], "La35": [7.71, 8.44, 5.52], "La36": [4.89, 7.22, 0.02], "La37": [5.85, 3.12, 10.69], "La38": [0.9, 8.65, 0.45], "La39": [3.65, 1.87, 5.25], "La40": [10.57, 10.08, 9.61], "La41": [3.56, 4.71, 2.23], "O42": [9.11, 0.75, 8.87], "O43": [8.82, 0.12, 2.7], "O44": [9.65, 6.81, 5.29], "O45": [10.56, 2.89, 7.22], "O46": [4.68, 3.48, 3.88], "O47": [9.83, 9.89, 4.88], "O48": [9.22, 5.48, -0.69], "O49": [0.68, 5.33, 6.11], "O50": [7.92, 3.22, 9.22], "O51": [4.08, 0.08, 10.56], "O52": [10.43, 5.29, 2.9], "O53": [11.34, 1.49, 2.53], "O54": [7.36, 6.26, 6.75], "O55": [5.52, 7.23, 5.2], "O56": [8.68, 4.12, 5.49], "O57": [3.75, 9.01, 11.64], "O58": [9.81, 11.26, 0.18], "O59": [1.78, 3.25, 4.93], "O60": [10.53, 8.25, 11.41], "O61": [6.6, 7.56, 9.55], "O62": [9.93, 1.41, 5.13], "O63": [9.84, 5.5, 7.81], "O64": [6.07, 9.25, 0.84], "O65": [1.69, 0.32, 4.42], "O66": [11.75, 6.11, 0.35], "O67": [5.41, 0.83, 3.42], "O68": [0.8, 8.3, 4.4], "O69": [10.1, 8.11, 2.78], "O70": [1.58, 6.9, 2.04], "O71": [3.97, 3.02, 9.0], "O72": [4.21, 9.69, 8.34], "O73": [3.37, 7.13, 9.54], "O74": [4.88, 10.88, 5.86], "O75": [2.4, 1.2, 1.7], "O76": [0.5, 7.11, 8.93], "O77": [2.4, 7.83, 7.04], "O78": [4.92, 2.62, 1.3], "O79": [9.18, 8.35, 8.1], "O80": [8.06, 9.93, 10.06], "O81": [2.54, 0.83, 6.97], "O82": [7.84, 6.34, 3.25], "O83": [6.92, 0.94, 11.19], "O84": [3.41, 8.65, 3.8], "O85": [6.45, 0.52, 8.38], "O86": [5.79, 3.03, 6.52], "O87": [11.96, 4.01, 9.31], "O88": [1.6, 2.62, 10.98], "O89": [6.64, 9.19, 7.42], "O90": [9.86, 2.6, 12.53], "O91": [7.56, -0.02, 5.32], "O92": [5.54, 5.1, 8.67], "O93": [6.94, 5.09, 11.51], "O94": [2.67, 5.9, 4.26], "O95": [6.22, 9.33, 3.75], "O96": [4.9, 6.7, 2.41], "O97": [0.39, 9.89, 7.0], "O98": [1.85, 9.47, 9.71], "O99": [3.58, 5.05, -0.03], "O100": [11.72, 0.84, 9.28], "O101": [1.25, 4.02, 1.84], "O102": [11.96, 10.05, 2.72], "O103": [3.56, 4.73, 6.75], "O104": [7.18, 3.36, 3.02], "Sb105": [7.65, 8.76, 8.84]}}, "gap_in_hse06_ev": 5.29, "gap_in_r2scan_ev": 4.23, "levels": [{"charges": "+2/+1", "above_valence_edge_in_hse06_ev": 2.77, "below_conduction_edge_in_hse06_ev": 2.53, "above_valence_edge_in_r2scan_ev": 1.9}, {"charges": "+1/0", "above_valence_edge_in_hse06_ev": 2.01, "below_conduction_edge_in_hse06_ev": 3.28, "above_valence_edge_in_r2scan_ev": 1.33}, {"charges": "0/−1", "above_valence_edge_in_hse06_ev": 3.88, "below_conduction_edge_in_hse06_ev": 1.42, "above_valence_edge_in_r2scan_ev": 2.96}, {"charges": "+2/0", "above_valence_edge_in_hse06_ev": 2.39, "below_conduction_edge_in_hse06_ev": 2.91, "above_valence_edge_in_r2scan_ev": 1.62}], "vertical_levels": [{"from_charge": "+2", "to_charge": "+1", "above_valence_edge_in_hse06_ev": 4.83, "below_conduction_edge_in_hse06_ev": 0.46}, {"from_charge": "+1", "to_charge": "+2", "above_valence_edge_in_hse06_ev": 1.03, "below_conduction_edge_in_hse06_ev": 4.26}, {"from_charge": "+1", "to_charge": "0", "above_valence_edge_in_hse06_ev": 3.92, "below_conduction_edge_in_hse06_ev": 1.37}, {"from_charge": "0", "to_charge": "+1", "above_valence_edge_in_hse06_ev": 0.5, "below_conduction_edge_in_hse06_ev": 4.79}, {"from_charge": "−1", "to_charge": "0", "above_valence_edge_in_hse06_ev": 1.63, "below_conduction_edge_in_hse06_ev": 3.66}], "u_by_charge_in_hse06_ev": {"+1": -0.75, "0": 1.86}, "states_in_hse06": [{"charge": "+2", "unpaired_electrons": 0, "lowest_of_the_charges_tried_at_fermi_levels": "below 2.39 eV", "formation_energy_in_r2scan_ev": 2.32, "correction_included_in_hse06_ev": 0.74, "bonds_of_the_added_Sb": "O at 1.89, O at 1.91, O at 1.92, O at 1.93, O at 1.98 Å", "unpaired_electrons_tried_in_either_method": [0], "starts": {"HSE06": 1, "r²SCAN": 9}, "largest_force_ev_per_angstrom": 0.039, "relaxed_positions_of_atoms_that_moved_over_0.15_angstrom": {"Al8": [11.0, 6.67, 10.95], "Al9": [7.34, 12.16, 9.5], "Al11": [5.47, 10.66, 7.4], "La21": [7.97, 2.16, 6.72], "La24": [10.51, 2.48, 10.36], "La25": [11.5, 0.59, 6.81], "La31": [2.46, 1.29, 9.17], "La32": [8.42, 9.35, 1.15], "La33": [8.02, 5.75, 9.48], "La36": [5.02, 7.32, 0.1], "La37": [5.65, 3.34, 10.8], "La38": [1.23, 8.55, 0.52], "La39": [3.52, 1.8, 5.11], "La40": [10.88, 9.9, 9.84], "O42": [8.43, -0.6, 9.44], "O45": [10.69, 2.84, 7.02], "O47": [9.97, 10.05, 4.98], "O50": [8.35, 2.32, 9.13], "O51": [3.95, 0.18, 10.48], "O57": [3.95, 9.07, 11.51], "O60": [10.98, 8.26, 11.76], "O61": [6.45, 7.7, 9.42], "O63": [9.79, 5.36, 7.87], "O64": [6.25, 9.32, 0.62], "O69": [9.83, 8.17, 3.02], "O78": [4.79, 2.74, 1.35], "O79": [9.12, 8.49, 7.57], "O80": [8.92, 8.16, 10.26], "O83": [6.64, 1.1, 11.07], "O85": [6.36, 0.71, 8.15], "O92": [5.8, 4.96, 8.72], "O97": [0.47, 9.78, 7.1], "O100": [11.51, 0.76, 9.21], "O103": [3.68, 4.87, 6.84], "Sb105": [7.82, 8.93, 8.88]}}, {"charge": "+1", "unpaired_electrons": 1, "carriers": "on or beside the defect", "formation_energy_in_r2scan_ev": 4.22, "correction_included_in_hse06_ev": 0.24, "bonds_of_the_added_Sb": "O at 1.95, O at 1.96, O at 2.03, O at 2.09, O at 2.15 Å", "atoms_with_most_spin": [{"atom": "Sb105", "spin": 0.38}, {"atom": "O42", "spin": 0.19, "from_the_added_atom_angstrom": 2.1, "bonds": "Al at 1.79, Sb at 2.09, La at 2.54 Å"}, {"atom": "O61", "spin": 0.12, "from_the_added_atom_angstrom": 2.0, "bonds": "Sb at 2.03, La at 2.37, La at 2.45, La at 2.46 Å"}, {"atom": "O89", "spin": 0.11, "from_the_added_atom_angstrom": 2.2, "bonds": "Al at 1.77, Sb at 2.15, La at 2.28, La at 2.70 Å"}], "unpaired_electrons_tried_in_either_method": [1], "starts": {"HSE06": 1, "r²SCAN": 16}, "largest_force_ev_per_angstrom": 0.028, "relaxed_positions_of_atoms_that_moved_over_0.15_angstrom": {"Al8": [11.06, 6.69, 10.97], "Al9": [7.43, 12.21, 9.43], "Al11": [5.45, 10.68, 7.38], "La21": [7.97, 2.18, 6.72], "La24": [10.5, 2.48, 10.33], "La25": [11.49, 0.62, 6.87], "La32": [8.43, 9.35, 1.19], "La33": [8.02, 5.84, 9.41], "La36": [5.05, 7.32, 0.09], "La37": [5.75, 3.32, 10.75], "La38": [1.24, 8.59, 0.55], "La39": [3.51, 1.81, 5.1], "La40": [10.85, 9.93, 9.86], "O42": [8.78, -0.27, 9.08], "O45": [10.66, 2.86, 7.08], "O47": [9.91, 9.99, 4.99], "O48": [9.29, 5.6, -0.59], "O50": [8.23, 2.52, 9.16], "O51": [3.96, 0.18, 10.53], "O57": [3.97, 9.06, 11.5], "O60": [11.03, 8.27, 11.77], "O61": [6.46, 7.63, 9.44], "O64": [6.2, 9.31, 0.75], "O66": [11.89, 6.01, 0.36], "O69": [9.9, 8.15, 2.98], "O72": [4.14, 9.85, 8.24], "O74": [4.79, 10.97, 5.74], "O79": [8.96, 8.37, 7.8], "O80": [8.85, 8.54, 10.47], "O83": [6.75, 1.02, 11.03], "O85": [6.38, 0.71, 8.13], "O89": [6.49, 9.26, 7.24], "O92": [5.8, 4.98, 8.7], "O103": [3.65, 4.86, 6.85], "Sb105": [7.7, 9.19, 9.03]}}, {"charge": "0", "unpaired_electrons": 0, "carriers": "on or beside the defect", "lowest_of_the_charges_tried_at_fermi_levels": "above 2.39 eV and below 3.88 eV", "formation_energy_in_r2scan_ev": 5.56, "bonds_of_the_added_Sb": "O at 1.96, O at 1.99, O at 1.99, O at 2.42 Å", "unpaired_electrons_tried_in_either_method": [0, 2], "starts": {"HSE06": 2, "r²SCAN": 32}, "largest_force_ev_per_angstrom": 0.031, "relaxed_positions_of_atoms_that_moved_over_0.15_angstrom": {"Al2": [3.67, 9.91, 10.0], "Al8": [11.04, 6.74, 10.96], "Al9": [7.51, 12.31, 9.35], "Al11": [5.45, 10.72, 7.34], "La21": [8.04, 2.17, 6.73], "La24": [10.39, 2.32, 10.19], "La25": [11.41, 0.63, 6.94], "La27": [4.93, 11.17, 0.76], "La31": [2.64, 1.24, 9.1], "La32": [8.51, 9.33, 1.15], "La37": [5.74, 3.24, 10.73], "La38": [1.3, 8.56, 0.54], "La39": [3.32, 1.7, 4.83], "La40": [10.89, 9.99, 9.84], "O42": [9.19, 0.52, 8.85], "O48": [9.19, 5.76, -0.56], "O49": [0.78, 5.4, 6.3], "O50": [7.92, 2.85, 9.25], "O51": [3.95, 0.22, 10.71], "O57": [4.03, 9.05, 11.49], "O60": [11.1, 8.33, 11.76], "O64": [6.28, 9.25, 0.7], "O65": [1.38, 0.28, 4.43], "O67": [5.43, 0.79, 3.24], "O69": [9.95, 8.12, 2.93], "O72": [4.08, 10.15, 8.3], "O74": [4.77, 11.06, 5.7], "O75": [2.42, 1.27, 2.01], "O76": [0.44, 7.25, 8.95], "O79": [8.93, 8.54, 7.74], "O80": [8.97, 8.69, 10.44], "O81": [2.39, 0.88, 6.78], "O83": [6.86, 0.95, 10.98], "O85": [6.47, 0.72, 8.06], "O86": [6.0, 3.24, 6.47], "O88": [1.82, 2.58, 11.0], "O89": [6.24, 9.16, 7.12], "O92": [5.68, 5.05, 8.72], "O103": [3.68, 4.84, 6.79], "Sb105": [7.64, 9.21, 9.09]}}, {"charge": "−1", "unpaired_electrons": 1, "carriers": "on or beside the defect", "lowest_of_the_charges_tried_at_fermi_levels": "above 3.88 eV", "formation_energy_in_r2scan_ev": 8.52, "correction_included_in_hse06_ev": -0.08, "bonds_of_the_added_Sb": "O at 1.96, O at 1.99 Å", "atoms_with_most_spin": [{"atom": "Sb105", "spin": 0.57}], "unpaired_electrons_tried_in_either_method": [1], "starts": {"HSE06": 1, "r²SCAN": 30}, "largest_force_ev_per_angstrom": 0.011, "relaxed_positions_of_atoms_that_moved_over_0.15_angstrom": {"Al2": [3.44, 9.93, 10.05], "Al4": [9.98, 0.79, 1.47], "Al9": [7.33, 12.34, 9.6], "Al12": [8.86, 5.73, 6.36], "Al15": [11.16, 4.25, 7.73], "Al16": [11.23, 9.21, 3.97], "Al17": [5.94, 10.81, 4.33], "Al18": [9.53, 6.78, 3.62], "Al19": [9.09, 0.15, 4.22], "Al20": [2.1, 7.8, 8.86], "La21": [8.07, 1.99, 6.74], "La22": [11.38, 7.45, 7.15], "La25": [11.39, 0.61, 6.75], "La27": [4.35, 11.46, 0.85], "La29": [2.27, 4.82, 9.96], "La30": [5.05, 7.07, 7.52], "La31": [2.28, 1.33, 9.14], "La32": [8.13, 8.9, 1.7], "La35": [8.4, 9.27, 6.52], "La36": [4.51, 7.13, 0.02], "La37": [5.57, 3.35, 10.77], "La38": [0.5, 8.92, 0.38], "La40": [10.37, 10.09, 9.6], "La41": [3.47, 4.66, 2.39], "O42": [9.26, -0.04, 7.43], "O43": [8.87, -0.12, 2.52], "O44": [9.52, 7.06, 5.37], "O45": [10.45, 2.83, 7.05], "O47": [10.1, 10.2, 4.82], "O48": [9.28, 5.2, -0.81], "O50": [7.9, 2.75, 9.25], "O51": [3.43, 0.24, 10.77], "O52": [10.47, 5.41, 3.07], "O54": [7.29, 6.11, 6.95], "O55": [5.44, 6.97, 5.13], "O56": [8.73, 4.37, 5.31], "O57": [3.87, 9.14, 11.56], "O58": [10.58, 10.79, 0.41], "O59": [1.9, 3.32, 4.76], "O60": [10.24, 8.01, 11.48], "O61": [6.42, 7.47, 9.69], "O62": [9.73, 1.6, 4.86], "O64": [6.3, 9.11, 0.38], "O69": [10.27, 8.22, 2.88], "O72": [4.01, 10.11, 8.38], "O73": [3.42, 6.95, 9.6], "O75": [2.43, 1.4, 1.81], "O76": [0.6, 6.87, 9.03], "O77": [2.49, 7.79, 7.16], "O79": [9.46, 8.27, 8.23], "O80": [8.8, 11.66, 10.22], "O82": [8.04, 6.67, 2.73], "O83": [6.22, 1.05, 10.94], "O85": [6.56, 0.57, 8.15], "O87": [12.03, 3.77, 9.13], "O89": [6.28, 9.11, 7.32], "O90": [9.9, 2.31, 12.48], "O91": [7.56, -0.03, 5.07], "O92": [5.63, 4.98, 8.75], "O95": [6.17, 9.28, 3.48], "O98": [1.79, 9.3, 9.73], "O99": [3.46, 4.97, 0.06], "O100": [11.48, 0.82, 9.19], "O102": [12.24, 10.04, 2.8], "Sb105": [7.03, 9.31, 10.01]}}]}